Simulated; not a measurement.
{"formula": "ScRh3", "space_group": "Pm-3m", "property": "Raman spectrum", "method": {"name": "harmonic modes at Γ, from force constants by perturbation theory in r²SCAN", "program": "The DFT code, with our own scripts for the modes and their symmetries", "known_error": "In our tests on 8 metals, half of 23 measured Raman lines were met within 2.1%, but three were 13 to 15% off."}, "notes": ["The k-points can move a metal's low modes far: in our tests a denser mesh raised one by half in one metal, and made a large imaginary one real in another."], "structure": {"cell": {"a": 3.896}, "sites": [["Sc", "1a", 0, 0, 0], ["Rh", "3c", 0, 0.5, 0.5]], "relaxed_in": "r²SCAN", "starting_structure": "a measured one from the Crystallography Open Database"}, "values": {"lines_allowed_by_symmetry": 0, "strongest_line_cm-1": null, "strongest_line_percent_of_area": null, "strongest_line_efficiency_1e-9_per_cm_per_sr": 0, "total_efficiency_1e-9_per_cm_per_sr": 0, "lines": [], "optical_modes_by_where_symmetry_allows_them": {"infrared": "2T1u", "neither Raman nor infrared": "T2u"}}, "ground_state": {"method": "r²SCAN", "program": "dft", "energy_above_hull_meV_per_atom": 0, "magnetic_order": "none"}, "notes_on_the_results": {"notes": ["There is no first-order Raman line. Weaker scattering by pairs of phonons isn't calculated.", "A separate calculation of its harmonic spectrum, by frozen waves, found no imaginary mode at its own wavevectors."]}, "run_times": {"this_property": ["r²SCAN DFPT Γ-point phonons with their ground state (4 atoms, 3,456 k-points): 2.4 min on 16 vCPUs (AMD EPYC)."]}}